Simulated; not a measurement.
{"series": "Quadrupole couplings: pairs of H in oxygen vacancies in amorphous In–Ga–Zn oxides with In:Ga = 1:2", "what_changes": "Zn's share of the cations, and the rate of cooling where the members' names differ in it", "about": "These values are gathered from the members' own records, and the series may have further members that aren't given here. A pair of members is compared in the methods that have both. The methods disagree on it if two put it in opposite orders, each by more than any stated margin, and it's otherwise too close to tell if one is within that margin. Signs are counted likewise. A percentage is null where the mean size is within the margin. Agreement between methods doesn't show that they're right.", "quantities": [{"quantity": "the mean over a film of the size of ²H's C_Q at a hydroxyl's H at charge +2, in MHz", "methods_and_checks": ["Plane-wave PAW DFT in VASP 6.6.1, with the potentials In_d, Ga_d_GW, Zn, O and H, at 450 eV, in a periodic amorphous cell of about 72 metal atoms, made self-consistent at the one k-point (¼, ¼, ¼). Each run begins with a rough one in PBEsol, which in a charged cell gives a BRMIX warning, as it starts from neutral atoms. Every run is a single point at a structure that r²SCAN relaxed in our DFT code, in a cell that a learned potential had quenched. A defect's structure is a minimum from a search about one site. It needn't be the lowest there, nor its charge the stable one. The cell has one defect for about 100 O, and a uniform background cancels any charge. Its O are matched to the perfect film's by the least movement, which also names any vacant site, and a distance from the defect is from the nearest of that site and its H. r²SCAN and LAK are meta-GGAs, and HSE06 is a screened hybrid. A quadrupole coupling, as NMR sees it, is C_Q = eQV_zz/h, where V_zz is the largest principal value in size of the electric field gradient at the nucleus, with the atoms at rest and no spin. η is that tensor's asymmetry, from 0 to 1, and near 1 the sign of C_Q means little. Q is 2.85783 for ²H, −25.58 for ¹⁷O, 772 for ¹¹⁵In, 107 for ⁷¹Ga and 122 for ⁶⁷Zn, in mb (Pyykkö, Mol. Phys. 116, 1328, 2018), the last good to 8%. The cores are frozen, so their polarisation is left out. The atoms described are any H, any hydroxyl's O, the nearest metal to any H on metal and, where electrons are trapped, the nearby metal or pair of metals whose spheres gain most s electrons in r²SCAN. Beside an H, those must also match the metals that hold the electrons in our DFT code. If that leaves no O or no metal, the most changed one is added, which is that within 4 Å whose 1s level the defect moves most, up or down. In, Ga and Zn count as bonded to O within 2.65, 2.35 and 2.5 Å, and to H within 2.45, 2.2 and 2.25, and H to O within 1.3. Against PySCF's r²SCAN with all electrons in 11 small molecules, the gradients at In, Ga and Zn were on average 10 to 12% too small with the usual potentials, and 2 to 4% with semicore ones, which free the next s and p shells. With either they were about 4% too small at O, and 3% too large at H. In four cells of amorphous InGaZnO₄, semicore potentials raised In's by 10%, Ga's by 9% and Zn's by 4%. No value here is corrected for that. In five defects' cells with the usual potentials, a cutoff of 600 eV or four k-points moved an element's in r²SCAN by under 1% on average. No larger cell was tried, and no second code has repeated a film. Against seven measured couplings of Zn, Ga and O in crystalline oxides and hydroxides, r²SCAN's median miss was 20%, which misses our bar of 15%, LAK's 20% and HSE06's 18%. r²SCAN's were 20 to 26% too small at three Ga, 43% at the one Zn, and up to 17% too large at three O. With semicore potentials, which we tried afterwards, its median miss was 18%. We found none at In or H, or in a film. Sites with no such form, which can be most of them, give no value. Two sites that lead to one form count once, and a quantity is over those that have it in all its methods. The methods share their atoms, so they can agree on a difference that is only the sample's scatter."], "members": [{"member": "In:Ga:Zn = 1:2:0, cooled at 10 K/ps", "note": "Over 8 values, with a standard error of about 0.012. In 1, the form relaxes to another structure in HSE06. In 1, the form leaves a lasting rearrangement of the film.", "r²SCAN": 0.245, "LAK": 0.245, "HSE06": 0.247}, {"member": "In:Ga:Zn = 1:2:1, cooled at 10 K/ps", "note": "Over 8 values, with a standard error of about 0.021. In 2, the form leaves a lasting rearrangement of the film.", "r²SCAN": 0.229, "LAK": 0.228, "HSE06": 0.23}], "agreement": {"margin": 0.029, "all methods": {"on_each_member's_sign": {"agree": 2, "disagree": 0}, "on_each_pair's_order": {"agree": 0, "disagree": 0, "too_close_to_tell": 1}}, "LAK against r²SCAN": {"on_each_member's_sign": {"agree": 2, "disagree": 0}, "on_each_pair's_order": {"agree": 0, "disagree": 0, "too_close_to_tell": 1}, "mean_difference": -0.0005, "mean_absolute_difference_as_percent_of_the_mean_size": 0.2, "mean_absolute_difference_in_changes_between_members_as_percent_of_their_mean_size": null}, "HSE06 against r²SCAN": {"on_each_member's_sign": {"agree": 2, "disagree": 0}, "on_each_pair's_order": {"agree": 0, "disagree": 0, "too_close_to_tell": 1}, "mean_difference": 0.0015, "mean_absolute_difference_as_percent_of_the_mean_size": 0.6, "mean_absolute_difference_in_changes_between_members_as_percent_of_their_mean_size": null}}}, {"quantity": "the mean over a film of the size of ²H's C_Q at an H on metal at charge +2, in MHz", "methods_and_checks": ["Plane-wave PAW DFT in VASP 6.6.1, with the potentials In_d, Ga_d_GW, Zn, O and H, at 450 eV, in a periodic amorphous cell of about 72 metal atoms, made self-consistent at the one k-point (¼, ¼, ¼). Each run begins with a rough one in PBEsol, which in a charged cell gives a BRMIX warning, as it starts from neutral atoms. Every run is a single point at a structure that r²SCAN relaxed in our DFT code, in a cell that a learned potential had quenched. A defect's structure is a minimum from a search about one site. It needn't be the lowest there, nor its charge the stable one. The cell has one defect for about 100 O, and a uniform background cancels any charge. Its O are matched to the perfect film's by the least movement, which also names any vacant site, and a distance from the defect is from the nearest of that site and its H. r²SCAN and LAK are meta-GGAs, and HSE06 is a screened hybrid. A quadrupole coupling, as NMR sees it, is C_Q = eQV_zz/h, where V_zz is the largest principal value in size of the electric field gradient at the nucleus, with the atoms at rest and no spin. η is that tensor's asymmetry, from 0 to 1, and near 1 the sign of C_Q means little. Q is 2.85783 for ²H, −25.58 for ¹⁷O, 772 for ¹¹⁵In, 107 for ⁷¹Ga and 122 for ⁶⁷Zn, in mb (Pyykkö, Mol. Phys. 116, 1328, 2018), the last good to 8%. The cores are frozen, so their polarisation is left out. The atoms described are any H, any hydroxyl's O, the nearest metal to any H on metal and, where electrons are trapped, the nearby metal or pair of metals whose spheres gain most s electrons in r²SCAN. Beside an H, those must also match the metals that hold the electrons in our DFT code. If that leaves no O or no metal, the most changed one is added, which is that within 4 Å whose 1s level the defect moves most, up or down. In, Ga and Zn count as bonded to O within 2.65, 2.35 and 2.5 Å, and to H within 2.45, 2.2 and 2.25, and H to O within 1.3. Against PySCF's r²SCAN with all electrons in 11 small molecules, the gradients at In, Ga and Zn were on average 10 to 12% too small with the usual potentials, and 2 to 4% with semicore ones, which free the next s and p shells. With either they were about 4% too small at O, and 3% too large at H. In four cells of amorphous InGaZnO₄, semicore potentials raised In's by 10%, Ga's by 9% and Zn's by 4%. No value here is corrected for that. In five defects' cells with the usual potentials, a cutoff of 600 eV or four k-points moved an element's in r²SCAN by under 1% on average. No larger cell was tried, and no second code has repeated a film. Against seven measured couplings of Zn, Ga and O in crystalline oxides and hydroxides, r²SCAN's median miss was 20%, which misses our bar of 15%, LAK's 20% and HSE06's 18%. r²SCAN's were 20 to 26% too small at three Ga, 43% at the one Zn, and up to 17% too large at three O. With semicore potentials, which we tried afterwards, its median miss was 18%. We found none at In or H, or in a film. Sites with no such form, which can be most of them, give no value. Two sites that lead to one form count once, and a quantity is over those that have it in all its methods. The methods share their atoms, so they can agree on a difference that is only the sample's scatter."], "members": [{"member": "In:Ga:Zn = 1:2:0, cooled at 10 K/ps", "note": "Over 8 values, with a standard error of about 0.006. In 1, the form relaxes to another structure in HSE06. In 1, the form leaves a lasting rearrangement of the film.", "r²SCAN": 0.068, "LAK": 0.07, "HSE06": 0.069}, {"member": "In:Ga:Zn = 1:2:1, cooled at 10 K/ps", "note": "Over 8 values, with a standard error of about 0.006. In 2, the form leaves a lasting rearrangement of the film.", "r²SCAN": 0.059, "LAK": 0.062, "HSE06": 0.061}], "agreement": {"margin": 0.009, "all methods": {"on_each_member's_sign": {"agree": 2, "disagree": 0}, "on_each_pair's_order": {"agree": 0, "disagree": 0, "too_close_to_tell": 1}}, "LAK against r²SCAN": {"on_each_member's_sign": {"agree": 2, "disagree": 0}, "on_each_pair's_order": {"agree": 0, "disagree": 0, "too_close_to_tell": 1}, "mean_difference": 0.0025, "mean_absolute_difference_as_percent_of_the_mean_size": 3.9, "mean_absolute_difference_in_changes_between_members_as_percent_of_their_mean_size": 11.1}, "HSE06 against r²SCAN": {"on_each_member's_sign": {"agree": 2, "disagree": 0}, "on_each_pair's_order": {"agree": 0, "disagree": 0, "too_close_to_tell": 1}, "mean_difference": 0.0015, "mean_absolute_difference_as_percent_of_the_mean_size": 2.4, "mean_absolute_difference_in_changes_between_members_as_percent_of_their_mean_size": 11.1}}}, {"quantity": "the mean over a film of the size of ²H's C_Q at an H on metal at charge 0, in MHz", "methods_and_checks": ["Plane-wave PAW DFT in VASP 6.6.1, with the potentials In_d, Ga_d_GW, Zn, O and H, at 450 eV, in a periodic amorphous cell of about 72 metal atoms, made self-consistent at the one k-point (¼, ¼, ¼). Each run begins with a rough one in PBEsol, which in a charged cell gives a BRMIX warning, as it starts from neutral atoms. Every run is a single point at a structure that r²SCAN relaxed in our DFT code, in a cell that a learned potential had quenched. A defect's structure is a minimum from a search about one site. It needn't be the lowest there, nor its charge the stable one. The cell has one defect for about 100 O, and a uniform background cancels any charge. Its O are matched to the perfect film's by the least movement, which also names any vacant site, and a distance from the defect is from the nearest of that site and its H. r²SCAN and LAK are meta-GGAs, and HSE06 is a screened hybrid. A quadrupole coupling, as NMR sees it, is C_Q = eQV_zz/h, where V_zz is the largest principal value in size of the electric field gradient at the nucleus, with the atoms at rest and no spin. η is that tensor's asymmetry, from 0 to 1, and near 1 the sign of C_Q means little. Q is 2.85783 for ²H, −25.58 for ¹⁷O, 772 for ¹¹⁵In, 107 for ⁷¹Ga and 122 for ⁶⁷Zn, in mb (Pyykkö, Mol. Phys. 116, 1328, 2018), the last good to 8%. The cores are frozen, so their polarisation is left out. The atoms described are any H, any hydroxyl's O, the nearest metal to any H on metal and, where electrons are trapped, the nearby metal or pair of metals whose spheres gain most s electrons in r²SCAN. Beside an H, those must also match the metals that hold the electrons in our DFT code. If that leaves no O or no metal, the most changed one is added, which is that within 4 Å whose 1s level the defect moves most, up or down. In, Ga and Zn count as bonded to O within 2.65, 2.35 and 2.5 Å, and to H within 2.45, 2.2 and 2.25, and H to O within 1.3. Against PySCF's r²SCAN with all electrons in 11 small molecules, the gradients at In, Ga and Zn were on average 10 to 12% too small with the usual potentials, and 2 to 4% with semicore ones, which free the next s and p shells. With either they were about 4% too small at O, and 3% too large at H. In four cells of amorphous InGaZnO₄, semicore potentials raised In's by 10%, Ga's by 9% and Zn's by 4%. No value here is corrected for that. In five defects' cells with the usual potentials, a cutoff of 600 eV or four k-points moved an element's in r²SCAN by under 1% on average. No larger cell was tried, and no second code has repeated a film. Against seven measured couplings of Zn, Ga and O in crystalline oxides and hydroxides, r²SCAN's median miss was 20%, which misses our bar of 15%, LAK's 20% and HSE06's 18%. r²SCAN's were 20 to 26% too small at three Ga, 43% at the one Zn, and up to 17% too large at three O. With semicore potentials, which we tried afterwards, its median miss was 18%. We found none at In or H, or in a film. Sites with no such form, which can be most of them, give no value. Two sites that lead to one form count once, and a quantity is over those that have it in all its methods. The methods share their atoms, so they can agree on a difference that is only the sample's scatter."], "members": [{"member": "In:Ga:Zn = 1:2:0, cooled at 10 K/ps", "note": "Over 16 values, with a standard error of about 0.004. In 6, the form leaves a lasting rearrangement of the film.", "r²SCAN": 0.076, "LAK": 0.079, "HSE06": 0.077}, {"member": "In:Ga:Zn = 1:2:1, cooled at 10 K/ps", "note": "Over 16 values, with a standard error of about 0.004. In 6, the form leaves a lasting rearrangement of the film.", "r²SCAN": 0.068, "LAK": 0.07, "HSE06": 0.069}], "agreement": {"margin": 0.006, "all methods": {"on_each_member's_sign": {"agree": 2, "disagree": 0}, "on_each_pair's_order": {"agree": 1, "disagree": 0}}, "LAK against r²SCAN": {"on_each_member's_sign": {"agree": 2, "disagree": 0}, "on_each_pair's_order": {"agree": 1, "disagree": 0}, "mean_difference": 0.0025, "mean_absolute_difference_as_percent_of_the_mean_size": 3.5, "mean_absolute_difference_in_changes_between_members_as_percent_of_their_mean_size": 12.5}, "HSE06 against r²SCAN": {"on_each_member's_sign": {"agree": 2, "disagree": 0}, "on_each_pair's_order": {"agree": 1, "disagree": 0}, "mean_difference": 0.001, "mean_absolute_difference_as_percent_of_the_mean_size": 1.4, "mean_absolute_difference_in_changes_between_members_as_percent_of_their_mean_size": 0.0}}}, {"quantity": "the mean over a film of the size of ¹⁷O's C_Q at a hydroxyl's O at charge +2, in MHz", "methods_and_checks": ["Plane-wave PAW DFT in VASP 6.6.1, with the potentials In_d, Ga_d_GW, Zn, O and H, at 450 eV, in a periodic amorphous cell of about 72 metal atoms, made self-consistent at the one k-point (¼, ¼, ¼). Each run begins with a rough one in PBEsol, which in a charged cell gives a BRMIX warning, as it starts from neutral atoms. Every run is a single point at a structure that r²SCAN relaxed in our DFT code, in a cell that a learned potential had quenched. A defect's structure is a minimum from a search about one site. It needn't be the lowest there, nor its charge the stable one. The cell has one defect for about 100 O, and a uniform background cancels any charge. Its O are matched to the perfect film's by the least movement, which also names any vacant site, and a distance from the defect is from the nearest of that site and its H. r²SCAN and LAK are meta-GGAs, and HSE06 is a screened hybrid. A quadrupole coupling, as NMR sees it, is C_Q = eQV_zz/h, where V_zz is the largest principal value in size of the electric field gradient at the nucleus, with the atoms at rest and no spin. η is that tensor's asymmetry, from 0 to 1, and near 1 the sign of C_Q means little. Q is 2.85783 for ²H, −25.58 for ¹⁷O, 772 for ¹¹⁵In, 107 for ⁷¹Ga and 122 for ⁶⁷Zn, in mb (Pyykkö, Mol. Phys. 116, 1328, 2018), the last good to 8%. The cores are frozen, so their polarisation is left out. The atoms described are any H, any hydroxyl's O, the nearest metal to any H on metal and, where electrons are trapped, the nearby metal or pair of metals whose spheres gain most s electrons in r²SCAN. Beside an H, those must also match the metals that hold the electrons in our DFT code. If that leaves no O or no metal, the most changed one is added, which is that within 4 Å whose 1s level the defect moves most, up or down. In, Ga and Zn count as bonded to O within 2.65, 2.35 and 2.5 Å, and to H within 2.45, 2.2 and 2.25, and H to O within 1.3. Against PySCF's r²SCAN with all electrons in 11 small molecules, the gradients at In, Ga and Zn were on average 10 to 12% too small with the usual potentials, and 2 to 4% with semicore ones, which free the next s and p shells. With either they were about 4% too small at O, and 3% too large at H. In four cells of amorphous InGaZnO₄, semicore potentials raised In's by 10%, Ga's by 9% and Zn's by 4%. No value here is corrected for that. In five defects' cells with the usual potentials, a cutoff of 600 eV or four k-points moved an element's in r²SCAN by under 1% on average. No larger cell was tried, and no second code has repeated a film. Against seven measured couplings of Zn, Ga and O in crystalline oxides and hydroxides, r²SCAN's median miss was 20%, which misses our bar of 15%, LAK's 20% and HSE06's 18%. r²SCAN's were 20 to 26% too small at three Ga, 43% at the one Zn, and up to 17% too large at three O. With semicore potentials, which we tried afterwards, its median miss was 18%. We found none at In or H, or in a film. Sites with no such form, which can be most of them, give no value. Two sites that lead to one form count once, and a quantity is over those that have it in all its methods. The methods share their atoms, so they can agree on a difference that is only the sample's scatter."], "members": [{"member": "In:Ga:Zn = 1:2:0, cooled at 10 K/ps", "note": "Over 8 values, with a standard error of about 0.35. In 1, the form relaxes to another structure in HSE06. In 1, the form leaves a lasting rearrangement of the film.", "r²SCAN": 6.13, "LAK": 6.15, "HSE06": 6.23}, {"member": "In:Ga:Zn = 1:2:1, cooled at 10 K/ps", "note": "Over 8 values, with a standard error of about 0.27. In 2, the form leaves a lasting rearrangement of the film.", "r²SCAN": 5.74, "LAK": 5.77, "HSE06": 5.83}], "agreement": {"margin": 0.49, "all methods": {"on_each_member's_sign": {"agree": 2, "disagree": 0}, "on_each_pair's_order": {"agree": 0, "disagree": 0, "too_close_to_tell": 1}}, "LAK against r²SCAN": {"on_each_member's_sign": {"agree": 2, "disagree": 0}, "on_each_pair's_order": {"agree": 0, "disagree": 0, "too_close_to_tell": 1}, "mean_difference": 0.025, "mean_absolute_difference_as_percent_of_the_mean_size": 0.4, "mean_absolute_difference_in_changes_between_members_as_percent_of_their_mean_size": null}, "HSE06 against r²SCAN": {"on_each_member's_sign": {"agree": 2, "disagree": 0}, "on_each_pair's_order": {"agree": 0, "disagree": 0, "too_close_to_tell": 1}, "mean_difference": 0.095, "mean_absolute_difference_as_percent_of_the_mean_size": 1.6, "mean_absolute_difference_in_changes_between_members_as_percent_of_their_mean_size": null}}}, {"quantity": "the mean over a film of the size of ¹⁷O's C_Q at the most changed O within 4 Å at charge 0, in MHz", "methods_and_checks": ["Plane-wave PAW DFT in VASP 6.6.1, with the potentials In_d, Ga_d_GW, Zn, O and H, at 450 eV, in a periodic amorphous cell of about 72 metal atoms, made self-consistent at the one k-point (¼, ¼, ¼). Each run begins with a rough one in PBEsol, which in a charged cell gives a BRMIX warning, as it starts from neutral atoms. Every run is a single point at a structure that r²SCAN relaxed in our DFT code, in a cell that a learned potential had quenched. A defect's structure is a minimum from a search about one site. It needn't be the lowest there, nor its charge the stable one. The cell has one defect for about 100 O, and a uniform background cancels any charge. Its O are matched to the perfect film's by the least movement, which also names any vacant site, and a distance from the defect is from the nearest of that site and its H. r²SCAN and LAK are meta-GGAs, and HSE06 is a screened hybrid. A quadrupole coupling, as NMR sees it, is C_Q = eQV_zz/h, where V_zz is the largest principal value in size of the electric field gradient at the nucleus, with the atoms at rest and no spin. η is that tensor's asymmetry, from 0 to 1, and near 1 the sign of C_Q means little. Q is 2.85783 for ²H, −25.58 for ¹⁷O, 772 for ¹¹⁵In, 107 for ⁷¹Ga and 122 for ⁶⁷Zn, in mb (Pyykkö, Mol. Phys. 116, 1328, 2018), the last good to 8%. The cores are frozen, so their polarisation is left out. The atoms described are any H, any hydroxyl's O, the nearest metal to any H on metal and, where electrons are trapped, the nearby metal or pair of metals whose spheres gain most s electrons in r²SCAN. Beside an H, those must also match the metals that hold the electrons in our DFT code. If that leaves no O or no metal, the most changed one is added, which is that within 4 Å whose 1s level the defect moves most, up or down. In, Ga and Zn count as bonded to O within 2.65, 2.35 and 2.5 Å, and to H within 2.45, 2.2 and 2.25, and H to O within 1.3. Against PySCF's r²SCAN with all electrons in 11 small molecules, the gradients at In, Ga and Zn were on average 10 to 12% too small with the usual potentials, and 2 to 4% with semicore ones, which free the next s and p shells. With either they were about 4% too small at O, and 3% too large at H. In four cells of amorphous InGaZnO₄, semicore potentials raised In's by 10%, Ga's by 9% and Zn's by 4%. No value here is corrected for that. In five defects' cells with the usual potentials, a cutoff of 600 eV or four k-points moved an element's in r²SCAN by under 1% on average. No larger cell was tried, and no second code has repeated a film. Against seven measured couplings of Zn, Ga and O in crystalline oxides and hydroxides, r²SCAN's median miss was 20%, which misses our bar of 15%, LAK's 20% and HSE06's 18%. r²SCAN's were 20 to 26% too small at three Ga, 43% at the one Zn, and up to 17% too large at three O. With semicore potentials, which we tried afterwards, its median miss was 18%. We found none at In or H, or in a film. Sites with no such form, which can be most of them, give no value. Two sites that lead to one form count once, and a quantity is over those that have it in all its methods. The methods share their atoms, so they can agree on a difference that is only the sample's scatter."], "members": [{"member": "In:Ga:Zn = 1:2:0, cooled at 10 K/ps", "note": "Over 8 values, with a standard error of about 0.44. In 3, the form leaves a lasting rearrangement of the film.", "r²SCAN": 4.27, "LAK": 4.04, "HSE06": 4.43}, {"member": "In:Ga:Zn = 1:2:1, cooled at 10 K/ps", "note": "Over 8 values, with a standard error of about 0.53. In 3, the form leaves a lasting rearrangement of the film.", "r²SCAN": 4.04, "LAK": 3.78, "HSE06": 4.2}], "agreement": {"margin": 0.74, "all methods": {"on_each_member's_sign": {"agree": 2, "disagree": 0}, "on_each_pair's_order": {"agree": 0, "disagree": 0, "too_close_to_tell": 1}}, "LAK against r²SCAN": {"on_each_member's_sign": {"agree": 2, "disagree": 0}, "on_each_pair's_order": {"agree": 0, "disagree": 0, "too_close_to_tell": 1}, "mean_difference": -0.245, "mean_absolute_difference_as_percent_of_the_mean_size": 5.9, "mean_absolute_difference_in_changes_between_members_as_percent_of_their_mean_size": null}, "HSE06 against r²SCAN": {"on_each_member's_sign": {"agree": 2, "disagree": 0}, "on_each_pair's_order": {"agree": 0, "disagree": 0, "too_close_to_tell": 1}, "mean_difference": 0.16, "mean_absolute_difference_as_percent_of_the_mean_size": 3.9, "mean_absolute_difference_in_changes_between_members_as_percent_of_their_mean_size": null}}}, {"quantity": "the mean over a film of the size of ⁷¹Ga's C_Q at the nearest metal to an H on metal at charge +2, in MHz", "methods_and_checks": ["Plane-wave PAW DFT in VASP 6.6.1, with the potentials In_d, Ga_d_GW, Zn, O and H, at 450 eV, in a periodic amorphous cell of about 72 metal atoms, made self-consistent at the one k-point (¼, ¼, ¼). Each run begins with a rough one in PBEsol, which in a charged cell gives a BRMIX warning, as it starts from neutral atoms. Every run is a single point at a structure that r²SCAN relaxed in our DFT code, in a cell that a learned potential had quenched. A defect's structure is a minimum from a search about one site. It needn't be the lowest there, nor its charge the stable one. The cell has one defect for about 100 O, and a uniform background cancels any charge. Its O are matched to the perfect film's by the least movement, which also names any vacant site, and a distance from the defect is from the nearest of that site and its H. r²SCAN and LAK are meta-GGAs, and HSE06 is a screened hybrid. A quadrupole coupling, as NMR sees it, is C_Q = eQV_zz/h, where V_zz is the largest principal value in size of the electric field gradient at the nucleus, with the atoms at rest and no spin. η is that tensor's asymmetry, from 0 to 1, and near 1 the sign of C_Q means little. Q is 2.85783 for ²H, −25.58 for ¹⁷O, 772 for ¹¹⁵In, 107 for ⁷¹Ga and 122 for ⁶⁷Zn, in mb (Pyykkö, Mol. Phys. 116, 1328, 2018), the last good to 8%. The cores are frozen, so their polarisation is left out. The atoms described are any H, any hydroxyl's O, the nearest metal to any H on metal and, where electrons are trapped, the nearby metal or pair of metals whose spheres gain most s electrons in r²SCAN. Beside an H, those must also match the metals that hold the electrons in our DFT code. If that leaves no O or no metal, the most changed one is added, which is that within 4 Å whose 1s level the defect moves most, up or down. In, Ga and Zn count as bonded to O within 2.65, 2.35 and 2.5 Å, and to H within 2.45, 2.2 and 2.25, and H to O within 1.3. Against PySCF's r²SCAN with all electrons in 11 small molecules, the gradients at In, Ga and Zn were on average 10 to 12% too small with the usual potentials, and 2 to 4% with semicore ones, which free the next s and p shells. With either they were about 4% too small at O, and 3% too large at H. In four cells of amorphous InGaZnO₄, semicore potentials raised In's by 10%, Ga's by 9% and Zn's by 4%. No value here is corrected for that. In five defects' cells with the usual potentials, a cutoff of 600 eV or four k-points moved an element's in r²SCAN by under 1% on average. No larger cell was tried, and no second code has repeated a film. Against seven measured couplings of Zn, Ga and O in crystalline oxides and hydroxides, r²SCAN's median miss was 20%, which misses our bar of 15%, LAK's 20% and HSE06's 18%. r²SCAN's were 20 to 26% too small at three Ga, 43% at the one Zn, and up to 17% too large at three O. With semicore potentials, which we tried afterwards, its median miss was 18%. We found none at In or H, or in a film. Sites with no such form, which can be most of them, give no value. Two sites that lead to one form count once, and a quantity is over those that have it in all its methods. The methods share their atoms, so they can agree on a difference that is only the sample's scatter."], "members": [{"member": "In:Ga:Zn = 1:2:0, cooled at 10 K/ps", "note": "Over 8 values, with a standard error of about 2.9. In 1, the form relaxes to another structure in HSE06. In 1, the form leaves a lasting rearrangement of the film.", "r²SCAN": 25.4, "LAK": 25.5, "HSE06": 26.2}, {"member": "In:Ga:Zn = 1:2:1, cooled at 10 K/ps", "note": "Over 4 values, with a standard error of about 4.5. In 1, the form leaves a lasting rearrangement of the film.", "r²SCAN": 18.0, "LAK": 18.1, "HSE06": 18.6}], "agreement": {"margin": 6.3, "all methods": {"on_each_member's_sign": {"agree": 2, "disagree": 0}, "on_each_pair's_order": {"agree": 1, "disagree": 0}}, "LAK against r²SCAN": {"on_each_member's_sign": {"agree": 2, "disagree": 0}, "on_each_pair's_order": {"agree": 1, "disagree": 0}, "mean_difference": 0.1, "mean_absolute_difference_as_percent_of_the_mean_size": 0.5, "mean_absolute_difference_in_changes_between_members_as_percent_of_their_mean_size": 0.0}, "HSE06 against r²SCAN": {"on_each_member's_sign": {"agree": 2, "disagree": 0}, "on_each_pair's_order": {"agree": 1, "disagree": 0}, "mean_difference": 0.7, "mean_absolute_difference_as_percent_of_the_mean_size": 3.2, "mean_absolute_difference_in_changes_between_members_as_percent_of_their_mean_size": 2.7}}}, {"quantity": "the mean over a film of the size of ⁷¹Ga's C_Q at the nearest metal to an H on metal at charge 0, in MHz", "methods_and_checks": ["Plane-wave PAW DFT in VASP 6.6.1, with the potentials In_d, Ga_d_GW, Zn, O and H, at 450 eV, in a periodic amorphous cell of about 72 metal atoms, made self-consistent at the one k-point (¼, ¼, ¼). Each run begins with a rough one in PBEsol, which in a charged cell gives a BRMIX warning, as it starts from neutral atoms. Every run is a single point at a structure that r²SCAN relaxed in our DFT code, in a cell that a learned potential had quenched. A defect's structure is a minimum from a search about one site. It needn't be the lowest there, nor its charge the stable one. The cell has one defect for about 100 O, and a uniform background cancels any charge. Its O are matched to the perfect film's by the least movement, which also names any vacant site, and a distance from the defect is from the nearest of that site and its H. r²SCAN and LAK are meta-GGAs, and HSE06 is a screened hybrid. A quadrupole coupling, as NMR sees it, is C_Q = eQV_zz/h, where V_zz is the largest principal value in size of the electric field gradient at the nucleus, with the atoms at rest and no spin. η is that tensor's asymmetry, from 0 to 1, and near 1 the sign of C_Q means little. Q is 2.85783 for ²H, −25.58 for ¹⁷O, 772 for ¹¹⁵In, 107 for ⁷¹Ga and 122 for ⁶⁷Zn, in mb (Pyykkö, Mol. Phys. 116, 1328, 2018), the last good to 8%. The cores are frozen, so their polarisation is left out. The atoms described are any H, any hydroxyl's O, the nearest metal to any H on metal and, where electrons are trapped, the nearby metal or pair of metals whose spheres gain most s electrons in r²SCAN. Beside an H, those must also match the metals that hold the electrons in our DFT code. If that leaves no O or no metal, the most changed one is added, which is that within 4 Å whose 1s level the defect moves most, up or down. In, Ga and Zn count as bonded to O within 2.65, 2.35 and 2.5 Å, and to H within 2.45, 2.2 and 2.25, and H to O within 1.3. Against PySCF's r²SCAN with all electrons in 11 small molecules, the gradients at In, Ga and Zn were on average 10 to 12% too small with the usual potentials, and 2 to 4% with semicore ones, which free the next s and p shells. With either they were about 4% too small at O, and 3% too large at H. In four cells of amorphous InGaZnO₄, semicore potentials raised In's by 10%, Ga's by 9% and Zn's by 4%. No value here is corrected for that. In five defects' cells with the usual potentials, a cutoff of 600 eV or four k-points moved an element's in r²SCAN by under 1% on average. No larger cell was tried, and no second code has repeated a film. Against seven measured couplings of Zn, Ga and O in crystalline oxides and hydroxides, r²SCAN's median miss was 20%, which misses our bar of 15%, LAK's 20% and HSE06's 18%. r²SCAN's were 20 to 26% too small at three Ga, 43% at the one Zn, and up to 17% too large at three O. With semicore potentials, which we tried afterwards, its median miss was 18%. We found none at In or H, or in a film. Sites with no such form, which can be most of them, give no value. Two sites that lead to one form count once, and a quantity is over those that have it in all its methods. The methods share their atoms, so they can agree on a difference that is only the sample's scatter."], "members": [{"member": "In:Ga:Zn = 1:2:0, cooled at 10 K/ps", "note": "Over 15 values, with a standard error of about 2.3. In 5, the form leaves a lasting rearrangement of the film.", "r²SCAN": 28.9, "LAK": 29.0, "HSE06": 29.7}, {"member": "In:Ga:Zn = 1:2:1, cooled at 10 K/ps", "note": "Over 9 values, with a standard error of about 2.3. In 3, the form leaves a lasting rearrangement of the film.", "r²SCAN": 18.4, "LAK": 18.5, "HSE06": 19.0}], "agreement": {"margin": 3.2, "all methods": {"on_each_member's_sign": {"agree": 2, "disagree": 0}, "on_each_pair's_order": {"agree": 1, "disagree": 0}}, "LAK against r²SCAN": {"on_each_member's_sign": {"agree": 2, "disagree": 0}, "on_each_pair's_order": {"agree": 1, "disagree": 0}, "mean_difference": 0.1, "mean_absolute_difference_as_percent_of_the_mean_size": 0.4, "mean_absolute_difference_in_changes_between_members_as_percent_of_their_mean_size": 0.0}, "HSE06 against r²SCAN": {"on_each_member's_sign": {"agree": 2, "disagree": 0}, "on_each_pair's_order": {"agree": 1, "disagree": 0}, "mean_difference": 0.7, "mean_absolute_difference_as_percent_of_the_mean_size": 3.0, "mean_absolute_difference_in_changes_between_members_as_percent_of_their_mean_size": 1.9}}}]}